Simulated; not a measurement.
{"formula": "Ba3CuU2S9", "space_group": "Cm", "property": "Bader charges", "method": {"name": "r²SCAN+rVV10, with Bader's analysis of the density", "program": "our DFT code", "known_error": "In our tests on over 100 crystals, our DFT code's and VASP's mean charges of an element differed by 0.01 e in the median, and by about 0.3 e at most, in perchlorates, where our DFT code's match a calculation with all the electrons."}, "notes": ["Sites are numbered by element in the order of the structure's list, and are given only where an element's atoms differ by 0.05 e or more.", "A Bader charge is not an oxidation state: in a salt it's usually smaller, and in an alloy it also counts how the atoms share the space.", "Our own script averages the atoms' charges, and gives any maximum of the density on a bond between two like atoms of a non-metal or metalloid to those atoms.", "The values leave out spin–orbit coupling.", "The remaining notes are on the crystal's structure and ground state.", "A partly filled 5f shell has several states in r²SCAN, and a calculation can end in one that is up to 0.1 eV per atom above the lowest, with another gap and another ranking of the magnetic orders. An order of the 5f electrons can distort a crystal far more here than it really does: in our tests it strained a cubic one by 3.5%.", "The ground state's moments on uranium are the spins alone, without the orbital moments that spin–orbit coupling brings. The real moments on uranium, and their order, may be quite different, or they may vanish.", "r²SCAN puts the filled 5f levels of uranium too high and the empty ones too low, so the real gap may be much wider than r²SCAN's.", "r²SCAN+rVV10 can choose the wrong magnetic order, or give one to a crystal that really has none."], "caution": "The crystal's structure or ground state is in some doubt; see the notes after the results.", "structure": {"cell": {"a": 12.208, "b": 7.106, "c": 8.767, "beta": 92.21}, "sites": [["Ba", "2a", 0, 0, 0], ["Ba", "2a", 0.3155, 0, 0.3358], ["Ba", "2a", 0.657, 0, 0.6665], ["Cu", "2a", 0.6594, 0, 0.1655], ["U", "2a", 0.3325, 0, 0.8551], ["U", "2a", 0.9829, 0, 0.4803], ["S", "2a", 0.1558, 0, 0.6709], ["S", "2a", 0.5235, 0, 0.9809], ["S", "2a", 0.7923, 0, 0.354], ["S", "4b", 0.0568, 0.2545, 0.3142], ["S", "4b", 0.259, 0.2543, 0.0227], ["S", "4b", 0.4063, 0.2499, 0.6669]], "relaxed_in": "r²SCAN+rVV10", "starting_structure": "a calculated one from the Alexandria database"}, "values": {"mean_charges_e": {"Ba": 1.56, "Cu": 0.81, "U": 2.09, "S": -1.08}, "charges_of_unlike_sites_e": {"S1": -1.15, "S2": -1.01, "S3": -1.0, "S4": -1.07, "S5": -1.07, "S6": -1.12}, "mean_basin_volumes_Å3": {"Ba": 27.7, "Cu": 10.5, "U": 17.6, "S": 27.9}}, "ground_state": {"method": "r²SCAN+rVV10", "program": "our DFT code", "energy_above_hull_meV_per_atom": 47, "magnetic_order": "ferrimagnetic", "kind_of_order_is_decided_in_this_method": false}, "notes_on_the_results": {"notes": ["The remaining notes are on the crystal's structure and ground state.", "The crystal's relaxation began in space group P-3m1 with 15 atoms in the primitive cell, and didn't keep that symmetry.", "The magnetic order is undecided, since most of the net moment is that of Cu spins, alone or in chains or layers, on which the other spins' couplings largely cancel, and no order was obtained that differs only in that these alternate.", "Against the structure on which the magnetic orders were first compared, the lowest one's relaxation strains the crystal by up to 2.1% and shifts atoms by up to 0.39 Å."]}, "run_times": {"this_property": ["Our DFT code, r²SCAN+rVV10 single point with Bader charges (30 atoms, 60 k-points, spin-polarised): 10 min on 16 vCPUs (Intel Xeon)."]}}